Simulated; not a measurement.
{"formula": "Mn3Zn", "space_group": "P4/mmm", "property": "plasma frequency and Fermi velocity", "method": {"name": "r²SCAN", "program": "The DFT code and BoltzTraP2 26.3.1", "known_error": "In our tests on 28 metals, its plasma frequencies missed the measured ones by 13% in the median and were mostly too high, most of all in the magnets Fe and FeSn, at 1.7 and 2.6 times the measured."}, "notes": ["BoltzTraP2 interpolated the bands from 312 irreducible k-points. The sums over the Fermi surface are at 300 K, without spin–orbit coupling. The plasma frequency is Drude's, unscreened. All electrons are taken to have one mean free path λ, which isn't calculated. Correlations that make electrons heavier are left out.", "These are the figures of the magnetic order that is given, and can change much with that order.", "The remaining notes are on the crystal's structure and ground state.", "r²SCAN can give a metal moments that are too large, or that the real one lacks, and can choose the wrong order.", "r²SCAN's large moments on Mn made several metals' volumes over 5% too large in our tests."], "caution": "The crystal's structure or ground state is in some doubt; see the notes after the results.", "values": {"plasma_frequency_eV": 4.8, "rms_fermi_velocity_1e5_m_per_s": 4.85, "resistivity_times_mean_free_path_1e-16_ohm_m2": 10.8, "lowest_plasma_frequency_eV": 4.1, "highest_plasma_frequency_eV": 5.12, "resistivity_times_mean_free_path_along_best_axis_1e-16_ohm_m2": 9.64, "resistivity_times_mean_free_path_along_worst_axis_1e-16_ohm_m2": 14.3, "spin_polarisation_of_current_percent": 18}, "structure": {"cell": {"a": 3.094, "c": 6.058}, "sites": [["Mn", "1a", 0, 0, 0], ["Mn", "2h", 0.5, 0.5, 0.2509], ["Zn", "1b", 0, 0, 0.5]], "relaxed_in": "r²SCAN", "starting_structure": "a calculated one from the Alexandria database"}, "ground_state": {"method": "r²SCAN", "program": "dft", "energy_above_hull_meV_per_atom": 5, "magnetic_order": "ferrimagnetic"}, "notes_on_the_results": {"notes": ["The plasma frequency is 5.12 eV in the ab plane and 4.10 along c, with a root mean square of 4.80.", "The resistivity times λ is 9.64 × 10⁻¹⁶ Ω m² in the ab plane and 14.3 along c, with a harmonic mean of 10.8.", "The mean plasma frequency is 3.69 eV for the majority spin and 3.08 eV for the minority spin, which add in squares. In these sums the two spins have 0.27 and 0.27 states per eV and atom, with root-mean-square velocities of 5.29 and 4.38 × 10⁵ m/s. With one relaxation time, the current's spin polarisation is 18%, in favour of the majority spin.", "The remaining notes are on the crystal's structure and ground state.", "The crystal's relaxation moved far from the starting structure."]}, "run_times": {"this_property": ["r²SCAN single point with band energies, 3 runs (4 atoms, 3,584 k-points, spin-polarised): from 10 s (bands at 312 k-points) to 11 s (bands at 126 k-points) on 16 vCPUs (AMD EPYC), summing to 31 s.", "BoltzTraP2, band interpolation and Boltzmann transport, 2 runs (4 atoms, 7 bands): 14 s (126 irreducible k-points) and 18 s (312 irreducible k-points) on 4 vCPUs (AMD EPYC).", "Together these used 10 vCPU-minutes."]}}